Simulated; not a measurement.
{"formula": "CeIn3", "space_group": "Pm-3m", "property": "surface energy and work function", "of": {"face": "(1 1 0)", "termination": "half a plane of In, with CeIn at 1.66 Å beneath it as cut"}, "method": {"name": "r²SCAN on a slab", "program": "dft"}, "notes": ["The cut leaves half of one plane on each side, and a face that ends in a whole plane can have very different values.", "The cut breaks 19.2 Ce–In (3.32 Å) and 19.2 In–In (3.32 Å) bonds per nm², for the two new faces together.", "The slab is bare and stoichiometric. A learned potential (PET-OMat) chose its cut and starting positions, from which r²SCAN relaxed it.", "The remaining notes are on the crystal's structure and ground state.", "r²SCAN leaves the 4f electron of trivalent Ce at the Fermi level, which can make an insulator a metal. A partly filled 4f shell has several states in r²SCAN, and a calculation can end in one that is up to 0.1 eV per atom above the lowest.", "r²SCAN can give a metal moments that are too large, or that the real one lacks, and can choose the wrong order."], "caution": "Some of these results are doubtful; see the notes after them.", "values": {"surface_energy_J_per_m2": null, "work_function_eV": null}, "structure": {"cell": {"a": 4.697}, "sites": [["Ce", "1a", 0, 0, 0], ["In", "3c", 0, 0.5, 0.5]], "relaxed_in": "r²SCAN", "starting_structure": "a measured one from the Crystallography Open Database", "slab": {"atoms": 32, "thickness_A": 13.3, "surface_cell": {"a": 6.63, "b": 9.42, "gamma": 90.0}}}, "ground_state": {"method": "r²SCAN", "program": "dft", "energy_above_hull_meV_per_atom": 0, "magnetic_order": "antiferromagnetic"}, "notes_on_the_results": {"notes": ["The slab, or the cell that it's set against, may not have kept the crystal's state of spins and orbitals. So its figures are unreliable, and none is given as a value.", "The remaining notes are on the crystal's structure and ground state.", "Learned potentials relaxed some other structures of this formula and put them higher, and DFT didn't calculate them, so one may still be lower.", "In its magnetic order, a distortion strains the crystal by up to 0.3%, which is averaged out in the structure that is given."], "on_the_method": {"known_error": "None applies, since it gives no value."}}, "run_times": {"this_property": ["The learned potential PET-OMat, first guess at the structure, which DFT may not use (8 atoms): 9 s on 4 vCPUs (AMD EPYC).", "The learned potential PET-OMat, screening and relaxations of candidate slabs, 3 runs (at most 96 atoms): from 23 s (1 face) to 53 s (9 faces) on 16 vCPUs, summing to 1.8 min.", "r²SCAN relaxation in a fixed cell, 4 runs (spin-polarised, cell with vacuum): from 11 min (24 atoms, 36 k-points, 4 steps) to 32 min (16 atoms, 48 k-points, 4 steps) on 16 vCPUs (AMD EPYC), summing to 77 min.", "r²SCAN relaxation in a fixed cell (32 atoms, 24 k-points, spin-polarised, cell with vacuum, 5 steps): 1.7 h on 32 vCPUs (AMD EPYC).", "r²SCAN single point, with its SCF unconverged, 2 runs (32 atoms, spin-polarised, cell with vacuum): 16 min (45 k-points) and 48 min (54 k-points) on 16 vCPUs (AMD EPYC).", "r²SCAN single point, 3 runs (32 atoms, spin-polarised, cell with vacuum): from 64 min to 2.5 h (both of those: 54 k-points) on 32 vCPUs (Intel Xeon), summing to 4.8 h.", "r²SCAN single point, 6 runs (spin-polarised): from 57 s (8 atoms, 1,134 k-points) to 53 min (24 atoms, 81 k-points, cell with vacuum) on 16 vCPUs (AMD EPYC), summing to 71 min.", "r²SCAN relaxation in a fixed cell, with its SCF unconverged, 2 runs (spin-polarised, cell with vacuum): 7.5 min (16 atoms, 48 k-points) and 30 min (32 atoms, 24 k-points) on 16 vCPUs (AMD EPYC).", "r²SCAN single point, stopped by an error (32 atoms, 54 k-points, spin-polarised, cell with vacuum): 25 min on 16 vCPUs (AMD EPYC).", "Together these used 281 vCPU-hours.", "These runs were for 5 cuts of its faces together."]}}